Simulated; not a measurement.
{"formula": "ZnMoO4", "space_group": "P2/c", "property": "barrier to an ion's migration", "of": {"ion": "O", "charge": -2, "mechanism": "vacancy", "path": "the easiest that leads in all three directions"}, "method": {"name": "r²SCAN in a supercell, on paths from nudged elastic bands in the learned potential PET-MAD", "program": "The DFT code, with UPET 0.3.1 and ASE 3.30 for the paths", "known_error": "For doubly charged ions in crystals without moments we have compared only four barriers with measurements, which plain r²SCAN missed by 0.1 to 0.3 eV, three of them too low."}, "notes": ["The barrier is the least energy, above the lowest form of one isolated vacancy, at which the hops that were found join into one network in three directions. The energy to make the vacancy, its binding to other defects, and zero-point motion are left out.", "The supercell has 48 atoms and repeats every 8.9 Å, with the crystal's lattice held. The vacancy is made by removing O²⁻, against a uniform background charge, so no polaron goes with it.", "The potential's own figures come from structures that the learned potential PET-MAD relaxed and DFT didn't. The potential was trained on r²SCAN, and has no notion of charge.", "An element's sites are numbered in the order in which the structure lists them.", "The search follows a limited number of forms and hops, and can miss a lower path.", "Fixed settings of the search for hops, unless a run says otherwise: BFGS relaxes the defect's forms to 0.015 eV/Å or for 150 steps, whichever comes first. Each hop is first relaxed halfway along, in up to 5 of the roomiest ways past the atoms in between. Only hops that may bear on a barrier, and a few more, get a band, by one of those ways. Another way gets one only if its middle lies below that band's top, so a lower way can be missed. A band starts with 5 to 9 images between its ends, and has springs of 1 eV/Å² and the improved tangent. FIRE moves it to 0.3 eV/Å or for 25 steps, and then, with its top image climbing and looser limits for the others, to 0.04 eV/Å or for 80 steps. A band that passes a resting place is split there. A top image that hasn't settled is then moved on its own, by BFGS. A hop is given up if its ends relax to other places, if over 0.12 eV/Å is left on its top image, or if an atom jumps over 2.2 Å between images. In a larger cell BFGS relaxes each form and saddle to 0.01 eV/Å or for 110 steps, with a saddle kept from moving along its band. Any band still running 120 minutes into the search is stopped, and so is any relaxation at 180 minutes.", "Fixed settings of DFT's correction of a hop: it takes up to 10 quasi-Newton steps, which start from the potential's force constants and move no atom over 0.2 Å. They end once the next is predicted to change the energy by under 0.02 eV, or 0.06 after the last that is allowed, and that change is added. A saddle whose first forces reach 0.15 eV/Å (rms) is also tested by a step off it, if any step is left.", "The remaining notes are on the crystal's structure and ground state.", "The gap in r²SCAN is typically 20 to 30% too narrow, by our tests."], "caution": "Some of these results are doubtful; see the notes after them.", "structure": {"cell": {"a": 4.677, "b": 5.742, "c": 4.869, "beta": 90.12}, "sites": [["Zn", "2e", 0, 0.1873, 0.25], ["Mo", "2f", 0.5, 0.6898, 0.25], ["O", "4g", 0.2444, 0.1233, 0.5942], ["O", "4g", 0.2825, 0.3945, 0.0598]], "relaxed_in": "r²SCAN", "starting_structure": "a calculated one from the Materials Project"}, "values": {"barrier_in_all_three_directions_eV": 2.14, "hops_calculated_in_DFT": [{"between": "O1 and O1", "length_Å": 2.93, "saddle_above_the_lowest_form_eV": 1.94}, {"between": "O2 and O2", "length_Å": 2.96, "saddle_above_the_lowest_form_eV": 2.14}, {"between": "O1 and O1", "length_Å": 2.82, "direction": "along ⟨012⟩", "saddle_above_the_lowest_form_eV": 2.17}, {"between": "O2 and O1", "length_Å": 2.98, "saddle_above_the_lowest_form_eV": 2.31}, {"between": "O2 and O1", "length_Å": 3.01, "saddle_above_the_lowest_form_eV": 2.69}, {"between": "O1 and O1", "length_Å": 2.75, "direction": "in the ac plane", "saddle_above_the_lowest_form_eV": 2.82}], "energy_above_the_lowest_form_eV": {"O2": 0.0, "O1": 0.24}, "neighbours_of_the_moving_ion": {"at_the_limiting_saddle": "2 Zn at 1.91 Å and 10 O at 2.67 to 3.08 Å", "nearest_other_atom_there": "Mo at 2.88 Å", "nearest_Zn_there_had_they_not_moved": "2.17 Å", "nearest_Zn_when_it_is_on_its_lattice_site": "1 at 2.01 Å"}, "by_the_learned_potential_alone": {"barrier_in_all_three_directions_without_size_correction_eV": 2.3, "energies_along_the_limiting_hop_without_size_correction_eV": [0.0, 0.51, 1.57, 2.3, 1.55, 0.48, 0.0], "limiting_hop_bows_by_Å": 0.2}}, "ground_state": {"method": "r²SCAN", "program": "dft", "energy_above_hull_meV_per_atom": 0, "magnetic_order": "none"}, "notes_on_the_results": {"notes": ["As the potential relaxes it in this supercell, without DFT, the vacancy is lowest at O2. It is 0.20 eV higher at O1.", "The path also needs 2 other kinds of hop, with lower saddles, which this calculation left to the potential.", "The barrier isn't corrected for the strain between the defect and its periodic copies, which is often worth 0.1 eV. The potential's correction, from a cell of 288 atoms (15.1 Å), wasn't applied, since not every form and saddle could be followed into that cell. By a sum over point charges, the charge's interaction with its copies makes the barrier too high by about 1.0 eV divided by the static permittivity, which wasn't calculated.", "On the potential's vacancy and saddle, r²SCAN found forces of 0.44 eV/Å (rms). Relaxing them in r²SCAN moved atoms by up to 0.20 Å. That took 3 steps for the vacancy and 2 steps for the saddle.", "Of 22 candidate hops, the potential has a finished band for 15. With no correction for the cell's size, it has the limiting hop's top at 2.30 eV. The lowest hops that this calculation left to the potential are one from O2 to O2, of 2.44 Å, with its top at 0.23 eV; one from O2 to O1, of 2.76 Å, at 0.59 eV; one from O2 to O1, of 2.81 Å, at 1.01 eV. Those with no finished band include one from O2 to O2, of 3.23 Å in the ac plane, whose roughly relaxed middle lies at 3.29 eV.", "The easiest path, which crosses the crystal along c, takes 1.03 eV, by a calculation that rests partly on structures which only the potential relaxed.", "The saddle that limits the potential's easiest path in the larger cell lies there at 0.87 eV, against 1.05 eV in the supercell, so the cell's size may matter more than usual.", "In the supercell the potential has 1.05 eV for the saddle that limits its own easiest path, and on the same structures, with no atom moved, a second potential, PET-OMat, has 0.68 eV."]}, "run_times": {"this_property": ["The learned potential PET-MAD, relaxations and nudged elastic bands for a vacancy's hops, then single points of the smaller cell in PET-OMat (47 atoms, at least 15 paths, minima and saddles relaxed again with 287 atoms): 21 min on 16 vCPUs (AMD EPYC).", "The learned potential PET-MAD, finite-difference Hessian to precondition DFT's steps, 8 runs (47 atoms): 28 to 48 s each on 4 vCPUs, summing to 4.6 min.", "r²SCAN single point, 36 runs (47 atoms, 1 k-point, charged cell): 8 to 17 s each on 4 vCPUs (AMD EPYC), summing to 6.5 min.", "Together these used 6.3 vCPU-hours."]}}